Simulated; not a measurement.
{"formula": "MgAl10O16", "space_group": "R3m", "property": "band gap under pressure", "method": {"name": "r²SCAN, from cells of slightly less and more volume with the shape and atoms relaxed, at 0 K", "program": "dft", "known_error": "In our tests of r²SCAN on nine mostly stiff crystals without moments, the gap's dE/d ln V was on average 1.0 eV from the measured one and its dE/dP 7 meV per GPa, though a soft crystal's error per GPa can be many times that."}, "notes": ["The remaining notes are on the crystal's structure and ground state.", "The gap in r²SCAN is typically 20 to 30% too narrow, by our tests."], "structure": {"cell": {"a": 5.659, "c": 27.115}, "sites": [["Mg", "3a", 0, 0, 0.0002], ["Al", "3a", 0, 0, 0.1186], ["Al", "3a", 0, 0, 0.3121], ["Al", "3a", 0, 0, 0.5], ["Al", "3a", 0, 0, 0.6207], ["Al", "9b", 0.1613, 0.8387, 0.8894], ["Al", "9b", 0.168, 0.832, 0.3964], ["O", "3a", 0, 0, 0.1873], ["O", "3a", 0, 0, 0.4343], ["O", "3a", 0, 0, 0.6873], ["O", "3a", 0, 0, 0.9275], ["O", "9b", 0.1542, 0.8458, 0.2675], ["O", "9b", 0.1654, 0.8346, 0.7625], ["O", "9b", 0.1659, 0.8341, 0.5236], ["O", "9b", 0.1871, 0.8129, 0.0214]], "relaxed_in": "r²SCAN", "starting_structure": "a calculated one from the Materials Project"}, "values": {"gap_slope_with_pressure_meV_per_GPa": 45.2, "gap_slope_with_log_volume_eV": -9.39, "least_direct_gap_slope_with_log_volume_eV": null, "hydrostatic_bulk_modulus_GPa": 208}, "ground_state": {"method": "r²SCAN", "program": "dft", "energy_above_hull_meV_per_atom": 30, "band_gap_eV": 5.54, "magnetic_order": "none"}, "notes_on_the_results": {"notes": ["With 2% less and more volume (steps of 0.02 in ln V), and the shape and atoms relaxed, the pressure changes by +4.32 and −3.99 GPa, which is a bulk modulus of 208 GPa. Each 1% of volume changes a by 0.31% and c by 0.37%.", "The r²SCAN gap changes by +189 meV when squeezed and by −186 meV when stretched, so dE/d ln V is −9.39 eV and dE/dP is 45.2 meV per GPa.", "The least direct gap is given no slope, since the cell folds the bands of a smaller one."]}, "run_times": {"this_property": ["r²SCAN relaxation in a fixed cell, 5 runs (27 atoms, 196 k-points): from 12 s (2 steps) to 21 s (4 steps) on 16 vCPUs (AMD EPYC), summing to 80 s.", "r²SCAN single point with band energies, 3 runs (27 atoms, 32 k-points, bands at 27 k-points): 21 s each on 4 vCPUs (AMD EPYC), summing to 63 s.", "Together these used 26 vCPU-minutes."]}}